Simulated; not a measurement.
{"formula": "ThFe5", "space_group": "P6/mmm", "property": "magnetic moments under pressure", "method": {"name": "r²SCAN, from cells of slightly less and more volume with the shape and atoms relaxed, at 0 K", "program": "dft", "known_error": "In our tests of r²SCAN on three strongly magnetic metals, the net moment's fall with pressure was within 12% of the measured one in two of them, but three times too small in YFe₂, and in 29 crystals whose d ln m/d ln V was 1 or more, another meta-GGA found no magnetic order in half, and typically differed by a factor of two in the rest."}, "notes": ["The values leave out spin–orbit coupling.", "The remaining notes are on the crystal's structure and ground state.", "r²SCAN puts the magnetic metals Cr, Fe and Co too low in energy beside many of their compounds, so one that has been made can seem unstable, most of all where that element is among its competing phases.", "r²SCAN can give a metal moments that are too large, or that the real one lacks, and can choose the wrong order."], "structure": {"cell": {"a": 5.097, "c": 4.07}, "sites": [["Th", "1a", 0, 0, 0], ["Fe", "2c", "1/3", "2/3", 0], ["Fe", "3g", 0.5, 0, 0.5]], "relaxed_in": "r²SCAN", "starting_structure": "a measured one from the Crystallography Open Database"}, "values": {"log_moment_slope_with_log_volume": 0.73, "hydrostatic_bulk_modulus_GPa": 127}, "ground_state": {"method": "r²SCAN", "program": "dft", "energy_above_hull_meV_per_atom": 17, "magnetic_order": "ferromagnetic"}, "notes_on_the_results": {"notes": ["With 2% less and more volume (steps of 0.02 in ln V), and the shape and atoms relaxed, in the same magnetic order, the pressure changes by +2.66 and −2.41 GPa, which is a bulk modulus of 127 GPa. Each 1% of volume changes a by 0.41% and c by 0.19%.", "The integral of the spin density's size, which is 2.51 μB per atom, changes by −1.44% when squeezed and by +1.49% when stretched, so d ln m/d ln V is 0.73. The net moment changes by −0.063 and +0.063 μB per formula unit."]}, "run_times": {"this_property": ["r²SCAN relaxation in a fixed cell, 5 runs (6 atoms, 1,200 k-points, spin-polarised, 1 step): 8 to 13 s each on 16 vCPUs (AMD EPYC), summing to 51 s."]}}